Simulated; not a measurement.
{"formula": "PuIBr", "space_group": "C2/m", "property": "Bader charges", "method": {"name": "r²SCAN+rVV10, with Bader's analysis of the density", "program": "our DFT code", "known_error": "In our tests on over 100 crystals, our DFT code's and VASP's mean charges of an element differed by 0.01 e in the median, and by about 0.3 e at most, in perchlorates, where our DFT code's match a calculation with all the electrons."}, "notes": ["A Bader charge is not an oxidation state: in a salt it's usually smaller, and in an alloy it also counts how the atoms share the space.", "Our own script averages the atoms' charges, and gives any maximum of the density on a bond between two like atoms of a non-metal or metalloid to those atoms.", "Electrons between the atoms, as in an electride, count as an atom's unless the density has a maximum there.", "The values leave out spin–orbit coupling.", "The remaining notes are on the crystal's structure and ground state.", "A partly filled 5f shell has several states in r²SCAN, and a calculation can end in one that is up to 0.1 eV per atom above the lowest, with another gap and another ranking of the magnetic orders. In our tests, r²SCAN's volumes for metals with moments on plutonium ran from 6% too small to 10% too large. In our tests, r²SCAN put plutonium's dihalides, Pu₂Cl₅ and Pu₂Br₅ 50 to 150 meV per atom below mixtures of the metal and the trihalide. That is doubtful, since a study of the phase diagram of Pu and PuCl₃ found no lower chloride (Los Alamos report LADC-5728).", "The ground state's moments on plutonium are the spins alone, without the orbital moments that spin–orbit coupling brings. The real moments on plutonium, and their order, may be quite different, and in many such metals they vanish.", "DFT can miss strong correlation in the 5f bands of plutonium, so the real states at the Fermi level may be quite different.", "Without a U, r²SCAN+rVV10 can turn an insulating oxide or halide with moments into a metal.", "r²SCAN+rVV10 can give a metal moments that are too large, or that the real one lacks, and can choose the wrong order."], "caution": "The crystal's structure or ground state is in some doubt; see the notes after the results.", "structure": {"cell": {"a": 15.722, "b": 4.12, "c": 7.077, "beta": 114.8}, "sites": [["Pu", "4i", 0.2495, 0, 0.2618], ["I", "4i", 0.1091, 0, 0.7858], ["Br", "4i", 0.3797, 0, 0.7077]], "relaxed_in": "r²SCAN+rVV10", "starting_structure": "a calculated one from the Alexandria database"}, "values": {"mean_charges_e": {"Pu": 1.41, "I": -0.67, "Br": -0.74}, "mean_basin_volumes_Å3": {"Pu": 23.9, "I": 44.5, "Br": 35.6}}, "ground_state": {"method": "r²SCAN+rVV10", "program": "our DFT code", "energy_above_hull_meV_per_atom": 37, "magnetic_order": "ferromagnetic", "kind_of_order_is_decided_in_this_method": false}, "notes_on_the_results": {"notes": ["The remaining notes are on the crystal's structure and ground state.", "The magnetic order is undecided, since the lowest states are too close to rank with confidence."]}, "run_times": {"this_property": ["Our DFT code, r²SCAN+rVV10 single point with Bader charges (6 atoms, 480 k-points, spin-polarised): 68 s on 16 vCPUs (Intel Xeon)."]}}